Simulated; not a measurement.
{"property": "formation energy and charge levels of a defect in a 2D semiconductor or insulator", "host": "monolayer ZrSe₂ (1T)", "formula": "ZrSe2", "defect": "Y on a site of Zr", "symbol": "Y_Zr", "series": ["Atoms on a site of Zr, in monolayer ZrSe₂, with what is put in changing", "Monolayers with Y on the site of a cation, with the host changing"], "method": "Plane-wave PAW DFT in our DFT code, on a free-standing monolayer that repeats only in its plane, with no symmetry and no vibrations. r²SCAN+rVV10 made 56 rough relaxations in a cell of 36 sites at one k-point, from different sites, remade bonds, random moves and net spins, and from the lowest neutral shapes among 120 relaxations in a learned potential. The search had no starts from the learned potential PET-MAD. In 3,051 other cases its starts gave a neutral form over 0.1 eV (4% of a typical gap) below the other first starts' in 1.0%, and such a form of another defect in 2.4%. That test covered only neutral states. r²SCAN+rVV10 relaxed the lowest few at each charge in the main cell of 108 sites at Γ, and HSE06, which has no dispersion here, relaxed the lowest few of those, and each charge's shape at the next. r²SCAN+rVV10 also tried HSE06's lowest. rev-vdW-DF2 relaxed only r²SCAN+rVV10's lowest, or failing that HSE06's. Each of these three functionals has its own lattice, which is held. Forces were brought under 0.025 eV/Å. The charges from −2 to +2 were tried. The screened hybrid is a single point on HSE06's structure. It is r²SCAN with a share of exact exchange that follows the sheet's calculated screening, from 7% at short range to 100% at long range. Spin–orbit coupling is only in the values that name it, which are single points with any moment along the normal. Each listed charge's lowest state in the main cell was tested by our DFT code's search for lower electronic states. A charged cell is corrected to a lone defect by our own form of the dielectric-slab correction (after Komsa and others, Phys. Rev. X 4, 031044), with r²SCAN+rVV10's static polarisabilities and the far atoms' potentials.", "lab_check_and_known_error": "This kind missed its lab check for levels, sites and ionisation energies, and passed it for the type of doping. The levels were measured by tunnelling in Mo and W dichalcogenides on substrates, while these sheets are free, and are themselves uncertain by 0.1 to 0.35 eV. With spin–orbit shifts added, HSE06's one-electron levels missed 21 measured depths by 0.30 eV on average (14% of the gap, against a mark of 10%), mostly by being shallower, and ordered 87% of clearly different pairs rightly. Its charge transition levels missed 12 by 0.29 eV (15%), the screened hybrid's by 0.27 (14%), and both ordered only 55% rightly. HSE06 had the measured type of doping in 24 of 26 cases, and the site, shape or spin in 10 of 14, some of them measured on thicker crystals, and two hosts' ionisation energies missed by 3% on average. Before doubtful measurements were set aside those were 25 of 29, 10 of 15 and, for three hosts, 6%. No formation energy was checked against a measurement. In r²SCAN+rVV10, and mostly in Mo and W dichalcogenides, a cell about twice as large moved formation energies and levels by 0.02 eV on average (under 1% of the mean energy or gap), though a shallow carrier's can move by 0.2. In that functional VASP repeated 49 formation energies to 0.02 eV on average (0.7% of their mean size), and 99 levels to under 0.01 eV (0.3% of the gap). In 59 cases from across this kind, a search with three times the starts found an HSE06 state that was over 0.1 eV lower (4% of a typical gap) at 10 of 195 charges, by up to 0.85 eV, though at none in a Mo or W dichalcogenide.", "definitions": "A defect counts as named while its guests stay near their sites and no other atom leaves its own by most of a bond. Other defects of the same atoms, such as swaps, weren't searched in full. Charge transition levels are thermodynamic, between the lowest shapes and spins found at each charge, and include the weakly screened energy of charging a sheet in vacuum. Of the band gaps, only the screened hybrid's and G₀W₀'s have that energy too, so a level just beyond another method's edge (a negative depth) can be inside a free sheet's gap. The screened hybrid's depths can be a few tenths of an eV too large, as its gap is mostly wider than G₀W₀'s and lacks spin–orbit coupling. A substrate or a dielectric would narrow the gap, and make donors and acceptors shallower. A carrier spreads over the cell if its mean weight on the outer half of the atoms is over 60% of that on all. A charge that is only such a carrier isn't counted, and a method that doesn't hold a charge has no value for its levels. A defect that is positive at mid-gap acts as a donor, and one that is negative as an acceptor, while a neutral one may still be a deep trap. There two charges are given where a level lies within 0.1 eV, and a neutral defect's spread carrier counts as given up. The screening length is 2π times the in-plane polarisability. One-electron levels are Kohn–Sham eigenvalues above that method's valence band, aligned by the far atoms with no charge correction. They're among the ten bands on either side of the last filled one, less those that spread over the cell. Without spin or spin–orbit coupling each holds two electrons. HSE06's solid reservoirs have r²SCAN+rVV10's cells, which are scaled to its own minimum unless they hold layers, chains or molecules. In a limit that is rich in one of the host's elements, the monolayer sets the other's, and no further compound is considered. A method in which the monolayer is unstable against its elements has no such limits. Heights count from the bent sheet, and nearest atoms are in Å from the defect's middle, with z along the normal. Moments are Hirshfeld's. A small v is a vacancy.", "notes": ["At the charge +2, r²SCAN+rVV10 didn't hold a further hole at the defect.", "In r²SCAN+rVV10 the level to the charge +1 lies well inside the valence band, and isn't listed.", "At the charge -2, r²SCAN+rVV10 didn't hold a further electron at the defect."], "host_values": {"lattice_constants_Å": {"HSE06": [3.792], "r²SCAN+rVV10": [3.793], "rev-vdW-DF2": [3.777]}, "bonds_in_HSE06_Å": {"Zr–Se": [2.69]}, "band_gap_eV": {"HSE06": 1.21, "screened hybrid": 1.82, "r²SCAN+rVV10": 0.84, "rev-vdW-DF2": 0.46, "r²SCAN+rVV10 with spin–orbit coupling": 0.69, "G₀W₀ from r²SCAN, on HSE06's structure": 1.74}, "valence_band_from_the_vacuum_eV": {"HSE06": -6.18, "screened hybrid": -6.5, "r²SCAN+rVV10": -5.99, "rev-vdW-DF2": -5.76, "r²SCAN+rVV10 with spin–orbit coupling": -5.83}, "static_screening_length_in_r²SCAN+rVV10_Å": 169.1, "carriers_trapped_by_the_perfect_sheet": {"about": "In the same cells and methods, the sheet with no defect was searched for a pair of holes or of electrons that traps itself, from joined atoms and broken bonds, and in HSE06 for a single carrier, from a few distortions. A positive depth means that they are lower trapped than in the band, and a negative one that the state is metastable. No barrier to trapping was calculated, and none of this was checked against a measurement.", "states": [{"carriers": "two holes", "structure_in_HSE06": "Of the host's atoms, these have drawn together: Se–Se from 3.79 to 2.39 Å. Of the host's atoms, these have drawn apart: Se–Zr from 2.69 to 3.69 Å (×2). The sheet bends by 0.3 Å across the cell.", "transition": "(+2/0)", "above_the_valence_band_eV": {"HSE06": -0.48, "screened hybrid": -0.25, "r²SCAN+rVV10": -0.73}}]}, "formation_energy_eV_per_formula_unit": {"HSE06": -4.71, "r²SCAN+rVV10": -4.49, "rev-vdW-DF2": -3.9}}, "formation_energy_when_neutral_eV": {"caution": "Some of these results are doubtful; see the notes after them.", "from hcp Y and hcp Zr": {"HSE06": 0.09, "r²SCAN+rVV10": -0.16, "rev-vdW-DF2": -0.34}, "on the two limits": "They are lower bounds, since a guest's own compounds with the host's elements may form first, which can raise them by several eV.", "Zr-rich, with Y from hcp Y": {"HSE06": 0.09, "r²SCAN+rVV10": -0.16, "rev-vdW-DF2": -0.34}, "Se-rich, with Y from hcp Y": {"HSE06": -4.62, "r²SCAN+rVV10": -4.64, "rev-vdW-DF2": -4.24}, "notes_on_the_results": {"caution": ["A carrier spreads over the cell, so this value depends on the cell's size. In r²SCAN+rVV10 it moves by +0.25 eV from Γ to the zone's boundary."]}}, "charge_with_the_Fermi_level_at_mid_gap": {"HSE06": "-1", "screened hybrid": "-1", "r²SCAN+rVV10": "-1", "rev-vdW-DF2": "-1"}, "charges_stable_within_the_gap": {"HSE06": [0, -1], "screened hybrid": [0, -1]}, "charge_transition_levels": [{"transition": "(0/-1)", "caution": "Some of these results are doubtful; see the notes after them.", "from_the_vacuum_eV": {"HSE06": -5.99, "screened hybrid": -6.0, "r²SCAN+rVV10": -5.83, "rev-vdW-DF2": -5.61, "r²SCAN+rVV10 with spin–orbit coupling": -5.68}, "above_the_valence_band_eV": {"HSE06": 0.19, "screened hybrid": 0.5, "r²SCAN+rVV10": 0.16, "rev-vdW-DF2": 0.16, "r²SCAN+rVV10 with spin–orbit coupling": 0.15}, "below_the_conduction_band_eV": {"HSE06": 1.02, "screened hybrid": 1.32, "r²SCAN+rVV10": 0.69, "rev-vdW-DF2": 0.3, "r²SCAN+rVV10 with spin–orbit coupling": 0.54}, "notes_on_the_results": {"caution": ["A carrier spreads over the cell, so this is a shallow, band-like level whose depth is mostly set by the cell's size, above all in the screened hybrid. In r²SCAN+rVV10 it moves by -0.22 eV from Γ to the zone's boundary."]}}], "agreement_of_the_methods": "HSE06, r²SCAN+rVV10 and rev-vdW-DF2 disagree on the sign of the formation energy from the elements, and span 0.43 eV, or 126% of the largest. HSE06, screened hybrid, r²SCAN+rVV10 and rev-vdW-DF2 agree on its charge at mid-gap. From the vacuum, the 4 functionals' (0/-1) levels span 0.39 eV, or 32% of HSE06's gap.", "states": [{"charge": 0, "method": "HSE06", "net_spin_μB": 1, "structure": "One Y lies on a site of Zr, with 6 Se at 2.82 Å and 6 Zr at 3.79 Å.", "Bader_charges_e": ["Y +1.93"], "holes_spread_over_the_cell": 1, "one_electron_levels_in_the_gap_eV": {"HSE06": [], "r²SCAN+rVV10 with spin–orbit coupling": []}, "nearest_atoms": ["Y 0.00 0.00 -0.02", "Se 2.01 -1.16 1.58", "Se -2.02 -1.16 1.58", "Se 0.00 2.33 1.58", "Se 2.02 1.17 -1.61", "Se 0.00 -2.34 -1.61", "Se -2.02 1.17 -1.61", "Zr -1.90 3.28 -0.01", "Zr 1.89 3.28 -0.01", "Zr -3.79 0.00 -0.01", "Zr 1.89 -3.28 -0.01", "Zr 3.79 0.00 -0.01", "Zr -1.90 -3.28 -0.01"]}, {"charge": -1, "method": "HSE06", "net_spin_μB": 0, "structure": "One Y lies on a site of Zr, with 6 Se at 2.82 Å and 6 Zr at 3.79 Å.", "Bader_charges_e": ["Y +1.93"], "one_electron_levels_in_the_gap_eV": {"HSE06": [], "r²SCAN+rVV10 with spin–orbit coupling": []}, "charge_correction_eV": 0.41, "nearest_atoms": ["Y 0.00 0.00 -0.02", "Se 0.00 2.33 1.59", "Se 2.01 -1.16 1.59", "Se -2.02 -1.16 1.59", "Se 0.00 -2.33 -1.60", "Se 2.02 1.17 -1.60", "Se -2.02 1.17 -1.60", "Zr -1.90 3.28 0.00", "Zr 1.89 3.28 0.00", "Zr 1.89 -3.28 0.00", "Zr -1.90 -3.28 0.00", "Zr 3.79 0.00 0.00", "Zr -3.79 0.00 0.00"]}], "run_times": ["r²SCAN+rVV10 single point in our DFT code (36 atoms): 15 s on 4 vCPUs (AMD EPYC).", "r²SCAN+rVV10 rough relaxations of the search, up to eight in turn, in our DFT code, 16 runs (36 atoms): 32 to 1,186 s each on 4 vCPUs (AMD EPYC, AMD EPYC 9755, Intel Xeon).", "relaxations with a learned potential, and not DFT (36 atoms): 6 s on one shared H100.", "r²SCAN+rVV10 single point in our DFT code, 4 runs (108 atoms): 42 to 174 s each on 16 vCPUs (AMD EPYC, AMD EPYC 9755).", "r²SCAN+rVV10 relaxation in our DFT code, 8 runs (108 atoms): 143 to 521 s each on 16 vCPUs (AMD EPYC 9755).", "HSE06 single point in our DFT code (108 atoms): 16 s on one H200.", "HSE06 relaxation in our DFT code, 3 runs (108 atoms): 13 to 24 s each on one H100.", "HSE06 search for a lower electronic state in our DFT code, 2 runs (108 atoms): 50 to 67 s each on one H100.", "r²SCAN+rVV10 search for a lower electronic state in our DFT code, 2 runs (108 atoms): 384 to 385 s each on 16 vCPUs (AMD EPYC 9755, Intel Xeon 6975P-C).", "screened hybrid single point in our DFT code (108 atoms): 32 s on one H200.", "screened hybrid single point with a search for a lower electronic state in our DFT code, 2 runs (108 atoms): 50 to 182 s each on one H100.", "rev-vdW-DF2 single point in our DFT code (108 atoms): 57 s on 16 vCPUs (AMD EPYC).", "rev-vdW-DF2 relaxation with a search for a lower electronic state in our DFT code, 2 runs (108 atoms): 81 to 363 s each on 16 vCPUs (AMD EPYC 9755).", "r²SCAN+rVV10 spin–orbit single point in our DFT code (108 atoms): 15 s on one H200.", "r²SCAN+rVV10 spin–orbit single point with a search for a lower electronic state in our DFT code, 2 runs (108 atoms): 21 to 39 s each on one H100."]}